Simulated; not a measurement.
{"fragment": "Pt(CH3)2(CO)", "formula": "PtC3H6O", "face": "PtSi(011)", "about": "Part of a network of reactions for the thermal atomic layer deposition of PtSi on itself. The slab was cut from the crystal at rev-vdW-DF2's lattice (a = 5.657, b = 3.626, c = 5.967 Å), and is 8.2 Å thick, with its lowest 50% of atoms held and Si outermost. In rev-vdW-DF2 it had the lowest surface energy of 37 endings of 9 low-index faces that aren't polar, each in its smallest cell, at chemical potentials midway between those of the film's equilibria with its two neighbouring solids. In rev-vdW-DF2's tests of this slab with Cl, CO and an adatom, a finer k-mesh than the energies' moved an energy of adsorption by up to 0.02 eV (1.4%), and more held layers by 0.11 eV (9.7%), where the percentages are of those energies' mean size.", "method": "Plane-wave PAW DFT. rev-vdW-DF2 made the structures and vibrations, from starts that learned potentials proposed, and r²SCAN+rVV10, optB88-vdW and RPBE are single points on those structures. optB88-vdW is close kin to rev-vdW-DF2, so their agreement shows little, and RPBE has no dispersion, so it binds large fragments too weakly. A star marks what is adsorbed. Each fragment is alone in its cell on a clean face, where a film that grows is crowded and rough. Energies are electronic, with no zero-point energy unless they say so. The slab is Pt48Si48, with its lowest 48 atoms held, in a cell of 1.58 nm² by 25 Å, with a dipole correction. Its k-mesh is 2×2 shifted for structures and 2×2 shifted for energies, which are extrapolated from a Gaussian smearing of 0.2 eV. Each energy had a search for lower electronic states. rev-vdW-DF2's also tested for a magnet, and the other methods have spin only where it found one. Free molecules and solids were relaxed in rev-vdW-DF2 too, in cells and meshes of their own, and each method has one cutoff for them and the slab. Atoms count as bonded within 1.22 times the sum of their covalent radii plus 0.1 Å, and hollows of different stacking aren't told apart. Wavenumbers are with the slab held still, so by the reduced mass the stretch of a bond to one of its atoms is too low, by up to about half where that atom is much the lighter.", "search": "The learned potential PET-MAD relaxed 112 starts, which were made by docking it at random sites. It then tried 96 changes to the lowest. Another learned potential relaxed 144 more starts. DFT relaxed 6 of the proposed structures.", "known_errors": ["Against 9 binding energies of H, O and small molecules on Ru, Rh and Ir, derived from measurements, the mean absolute error was 0.33 eV (29% of the mean size) in rev-vdW-DF2, 0.49 (43%) in r²SCAN+rVV10, 0.33 (29%) in optB88-vdW and 0.29 (25%) in RPBE. In rev-vdW-DF2, all of them were too strong. RPBE's error is mostly that of NH₃ and two alkanes, which it binds too weakly or not at all. In rev-vdW-DF2, 7 differences between them of over 0.2 eV (0.61 on average) were 25% off, and 100% had the right sign. So rev-vdW-DF2 missed our pass mark (0.2 eV and 25%, with differences under 50% off and 85% right in sign). Trends between faces are barely tested. No measured case had a halogen, a precursor or a large ligand, or was on Mo or a compound.", "In all 26 whole reactions that were checked against tabulated enthalpies (of metal halides, carbonyls and RuO₄), all four methods put the way from the gaseous precursor to the film too far uphill, by a mean 1.6 to 1.9 eV a molecule (47% to 57% of the mean size). Their spread doesn't show this error, and how it's shared among the steps is unknown.", "A random 75 early fragments were searched again, about three times as hard and from another seed. In rev-vdW-DF2 that found a state over 0.1 eV lower (3% of a mean formation energy) in 6 of them, by at most 0.8 eV. The larger ones among them had had about 50 to 65 starts on PET-MAD, where later ones have 112."], "first_starts_that_became_something_else_on_PET-MAD": {"Pt(CH3)(CO)* + CH3*": 20}, "formation_energy_eV": {"reaction": "Pt(solid) + 3 CH4(g) + H2O(g) → Pt(CH3)2(CO)* + 4 H2(g)", "rev-vdW-DF2": 2.85, "r²SCAN+rVV10": 2.96, "optB88-vdW": 2.75, "RPBE": 3.5, "range": "0.75 eV, 25% of their mean size (0.21 eV without RPBE)", "signs": "agree"}, "in_rev-vdW-DF2": {"bonded": "Pt to 2 Pt and 2 Si", "bonds_to_the_slab_Å": {"Pt1–Si(s)": [2.36, 2.49], "Pt1–Pt(s)": [2.89, 3.06]}, "own_bonds_Å": {"Pt1–C2": 2.14, "Pt1–C6": 2.17, "Pt1–C10": 1.95, "C10–O11": 1.15}, "bader_charge_e": -0.32, "bader_charges_e": {"Pt1": -0.11, "C2": -0.1, "C6": -0.12, "C10": 1.01, "O11": -1.09}, "work_function_eV": {"clean": 5.07, "with_it": 4.81}, "d_band_centre_of_the_bonded_atoms_when_clean_eV": -3.4, "largest_move_of_a_slab_atom_Å": 0.15, "wavenumbers_cm-1": "29 50 55 74 85 93 100 113 126 138 179 384 398 414 464 480 784 798 815 820 1168 1190 1404 1408 1414 1418 2015 2960 2969 3061 3067 3072 3073", "poses_and_their_eV_above_it_on_the_structures_mesh": [["Pt to 2 Pt and 2 Si", 0.0], ["Pt to 2 Pt and 2 Si", 0.08]], "structure_Å": "Pt1 0.00 0.00 1.48; C2 -1.70 -0.09 2.78; H3 -2.23 0.87 2.68; H4 -2.35 -0.92 2.48; H5 -1.33 -0.24 3.80; C6 0.70 -1.81 2.44; H7 1.50 -2.24 1.83; H8 -0.12 -2.53 2.57; H9 1.08 -1.50 3.42; C10 1.02 1.17 2.65; O11 1.61 1.76 3.44; Pt(s) 1.14 -0.26 -1.17; Pt(s) -1.66 0.68 -1.00; Si(s) 0.31 1.88 -0.13; Si(s) -0.85 -1.48 -0.15"}, "doubts": ["Some of these results are doubtful; see the notes after them."], "notes_on_the_results": {"doubts": ["In DFT 2 of its 6 starts didn't stay whole, and the lowest of those became Pt(CH3)(CO)* + CH3*, so this minimum may be a high and short-lived one, whose energy is no guide to how strongly the face binds it."]}, "run_times": ["a search for a fragment's poses with the learned potential PET-MAD (107 atoms): 748 s on 16 vCPUs (AMD EPYC).", "relaxations with a learned potential, and not DFT (107 atoms): 37 s on one shared H100.", "rev-vdW-DF2 relaxation of a slab, 7 runs (96 to 107 atoms): 43 to 844 s each on 16 vCPUs (AMD EPYC, Intel Xeon).", "rev-vdW-DF2 single point on a slab, with a search for lower electronic states, 3 runs (96 to 107 atoms): 25 to 515 s each on 16 vCPUs (AMD EPYC, Intel Xeon).", "r²SCAN+rVV10 single point on a slab, with a search for lower electronic states, 2 runs (96 to 107 atoms): 137 to 194 s each on 16 vCPUs (AMD EPYC).", "optB88-vdW single point on a slab, with a search for lower electronic states, 2 runs (96 to 107 atoms): 42 to 59 s each on 16 vCPUs (AMD EPYC).", "RPBE single point on a slab, with a search for lower electronic states, 2 runs (96 to 107 atoms): 25 to 41 s each on 16 vCPUs (AMD EPYC).", "rev-vdW-DF2 force constants of an adsorbate by finite differences in the DFT code, 2 runs (107 atoms): 2,145 to 2,418 s each on 16 vCPUs (Intel Xeon)."]}